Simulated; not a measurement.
{"formula": "FeC4PH12Br4", "space_group": "F-43m", "property": "magnetocrystalline anisotropy and orbital moments", "method": {"name": "r²SCAN with spin–orbit coupling, in the projected form, by second variation", "program": "dft", "known_error": "On insulators with first-row d³ or high-spin d⁵ ions in our tests, it missed the measured anisotropy by up to 0.35 meV per magnetic atom. On eight of those in the DFT code, second variation missed by up to 0.13 meV, which was half of that crystal's measured value, and gave the wrong sign for one with a tiny anisotropy. r²SCAN has no unique form for spins that can tilt. On 60 random magnets with small cells, in the DFT code but with older PAW data and coarser k-meshes, the spin–orbit part in its multicollinear form, which we trust less, differed from the projected form's by a median of 21%, and had the other sign for 6. In the projected form, second variation came within 10% of self-consistent runs for 56 of the 58 of those that had both."}, "notes": ["The anisotropy is for 0 K, and includes the dipolar energy. We haven't tested the orbital moments against measurements.", "The remaining notes are on the crystal's structure and ground state.", "Without a U, the gap in r²SCAN+rVV10 of a compound with moments on an open d shell can be several times too narrow.", "r²SCAN+rVV10 can choose the wrong magnetic order, or give one to a crystal that really has none."], "caution": "Some of these results are doubtful; see the notes after them.", "values": {"anisotropy_constant_MJ_per_m3": -0.0058, "anisotropy_energy_meV_per_magnetic_atom": -0.012, "easy_plane_at_right_angles_to": "c", "direction_is_clear_of_the_known_error": false, "orbital_moments_μB": {"spins along c": {"Fe": 0.063, "Br": 0.015}, "spins along a": {"Fe": 0.063, "Br": 0.015}}}, "structure": {"cell": {"a": 10.947}, "sites": [["Fe", "4a", 0, 0, 0], ["C", "16e", 0.4058, 0.4058, 0.4058], ["P", "4b", 0.5, 0.5, 0.5], ["H", "48h", 0.1515, 0.1515, 0.4638], ["Br", "16e", 0.8763, 0.8763, 0.8763]], "relaxed_in": "r²SCAN+rVV10", "starting_structure": "a calculated one from the Materials Project"}, "ground_state": {"method": "r²SCAN+rVV10", "program": "dft", "energy_above_hull_meV_per_atom": 0, "magnetic_order": "antiferromagnetic"}, "notes_on_the_results": {"notes": ["In the calculated order, spins are opposed in 2/3 of the Fe–Fe pairs at 7.74 Å and in none at 10.95 Å. The real crystal's pattern can be another.", "Spin–orbit coupling is added to the collinear state by second variation. In r²SCAN the spin moments within atomic spheres are Fe ±3.78, Br ±0.15 μB. Without spin–orbit coupling, and on a rough k-mesh, the gap is about 2.0 eV.", "The spins come out lying in the plane at right angles to c. Along c they cost 0.0119 meV per magnetic atom more, so K = −0.0058 MJ/m³, to within about 0.0007 from the k-points and their smearing. K is less than semilocal functionals usually miss by in an insulator, so which direction is easier isn't settled. The order has less symmetry than the crystal, and this is for the domain whose spins are reversed by the shortest step along [011] and kept by that along [110].", "In meV per magnetic atom, the energy along a less that along c is made of +0.0008 from spin–orbit coupling in second variation and −0.0127 from the dipolar fields between the atoms (without a sample's shape). Half the change in each element's spin–orbit energy is Fe +0.0042, C +0.0000, P +0.0000, H +0.0000, Br −0.0032. That splits what two elements cause together equally between them, and would add up to the first part if second order were exact.", "Orbital moments are means over a site's atoms, projected on orthogonalised (Löwdin) atomic orbitals, in second variation, and positive where parallel to the atom's spin.", "The elements' parts nearly cancel, so second variation may be far off a self-consistent result.", "The dipolar part is summed over the spin density of the run without spin–orbit coupling. It leaves out each atom's field on itself, taking an atom to be all the points that lie nearest to it. With touching spheres as the atoms, it would be −0.0126 meV per magnetic atom, in place of −0.0127.", "In its projected form, r²SCAN sees the spin density only along the direction that is being tested, so a tilt of the spins away from that direction has no exchange field.", "By the DFT code's own check, second variation's spin–orbit part may be off even in sign, through terms of higher order in the coupling or too coarse a k-mesh.", "The finest k-mesh has 216 points, with a smearing of 0.05 eV. The directions are compared by their free energies at that smearing. The PAW data and the cutoff, of 561 eV, are the defaults of the DFT code."]}, "run_times": {"this_property": ["r²SCAN single point (44 atoms, 3×3×3 k-mesh, spin-polarised): 18 s on 8 vCPUs (Intel Xeon).", "NumPy and SciPy, dipolar sum over the spin density: 23 s on 8 vCPUs (Intel Xeon).", "r²SCAN single point with force-theorem magnetic anisotropy, continued from the converged state (44 atoms, 3×3×3 k-mesh, 6×6×6 k-mesh for the non-self-consistent bands, spin-polarised): 3.6 min on 8 vCPUs (Intel Xeon).", "Together these used 35 vCPU-minutes."]}}